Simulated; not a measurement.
{"material": "amorphous Zr₁O₁.₄₅N₀.₃₆ on monolayer MoTe₂", "family": "amorphous insulators on monolayer channels", "design": {"channel": "MoTe2", "host": "Zr", "guest": null, "share": 0.5, "nitrogen": 0.2}, "what": "one periodic stack of amorphous Zr₁O₁.₄₅N₀.₃₆ and monolayer MoTe₂, with two interfaces", "formula": "Mo12Zr49H8N18O75Te24", "method": "A stack is periodic, with one perfect trigonal prismatic sheet of 12 formula units between the two faces of a film of the insulator. The film was melted and quenched alone by the learned potential PET-MAD, with every mass set to 25 u, and four hydrogens on each face, which extra anions balance (two H₂O in an oxide). Restraints kept it within 21 Å, the anions apart, and each hydrogen on an anion near its face. That potential, with D3's dispersion, laid the sheet on the film and set the stack's height. Then r²SCAN+rVV10 relaxed its atoms for up to about eight steps at Γ, and r²SCAN at one other k-point lined up the sheet and the film's middle by the potentials at their atoms. The insulator's edges are medians over 6 cells of the glass alone, which PET-MAD quenched and r²SCAN relaxed. They are from PBE0 with 1/ε∞ of exact exchange, in one snapshot of PET-MAD's zero-point and 300 K vibrations. The sheet is cut from the 2H crystal, as r²SCAN+rVV10 relaxes that. Its edges are the free sheet's in HSE06, each moved as spin–orbit coupling moves r²SCAN's. The code is our DFT code, but for the crystal, the spin–orbit shifts and the glass's ε∞, which are VASP's.", "check_against_measurements": {"summary": "This method failed its check, against 20 barriers for holes by photoemission on MoS₂ and WS₂ of one or more layers. A change of insulator was 1.31 eV off (root mean square), where 0.5 was allowed and predicting no change gives 1.28. The values were 1.0 eV off, and the worst, one each of TiO₂ and ZnO, 2.5 eV. Three changes of channel on silica were 0.95 eV off, against 0.57. Six conduction edges by internal photoemission were from 0.4 eV too low to 1.4 eV too high. These figures are from before hydrogen was tethered to the anions in the melt. The channel's gap, which the barrier for electrons subtracts, is unchecked, as are the density, the permittivity and the bonds.", "properties": {}}, "caveats": ["The barriers rest on the dipoles of the film's faces, which the potential and the assumed amount of hydrogen set, and the standard errors leave that out. The potential feels no long-range field, and nothing keeps a film unpolarised. So a stack's barriers are for the film's middle, between faces whose own can differ by 2 eV. An insulator that is grown on a sheet may meet it quite differently, and its screening of the sheet's gap isn't included.", "A stack has a gap if r²SCAN gives it over 0.3 eV at its one k-point. The others are averaged in, and the mean is unsound if they are the majority.", "By our own rule, a cell is partly crystallised if its cations' strongest Bragg peak is over half a perfect crystal's. Glassy ones have 0.15 to 0.4 of it, and some lie between.", "The hybrid's gaps of these glasses can miss those of real films by about 2 eV either way. Silica's is 9.9 eV against a measured 8.9 (Afanas'ev and Stesmans, 2000).", "The quick quench leaves defects in some films, such as molecules of water, or silicon with under four anions."], "this_stack": {"electron_barrier_ev": 1.201, "hole_barrier_ev": 1.565, "r2scan_gap_at_one_k_point_ev": 1.519}, "mean_of_all_stacks": {"electron_barrier_ev": 1.17, "hole_barrier_ev": 1.595, "percent_with_a_gap": 100.0}, "partly_crystallised": false, "strongest_bragg_peak_of_the_cations": 0.268, "closest_pair_across_without_hydrogen": {"atoms": "Te–O", "angstrom": 3.2}, "hydrogens_on_no_anion": 0, "oxygens_with_two_or_more_hydrogens": 0, "quench_ps": 13.8, "structure_from_learned_potential": {"lattice_angstrom": [[12.271, 0.0, 0.0], [-6.135, 10.627, 0.0], [0.0, 0.0, 24.54]], "sites_fractional": [["Mo", 0.1653, 0.6842, 0.0714], ["Te", 0.8317, 0.3496, 0.9997], ["Te", 0.8334, 0.3523, 0.1446], ["Mo", 0.3324, 0.0179, 0.0746], ["Te", 0.9983, 0.6875, 0.9997], ["Te", 0.9997, 0.6833, 0.1456], ["Mo", 0.1654, 0.1842, 0.074], ["Te", 0.8335, 0.8545, 0.0018], ["Te", 0.8326, 0.8518, 0.1485], ["Mo", 0.3322, 0.5174, 0.0709], ["Te", 0.9966, 0.1801, 0.0012], ["Te", 0.9992, 0.1868, 0.1469], ["Mo", 0.4983, 0.8508, 0.073], ["Te", 0.1644, 0.5172, 0.9975], ["Te", 0.167, 0.5184, 0.1441], ["Mo", 0.4985, 0.3518, 0.0731], ["Te", 0.167, 0.0172, 0.0018], ["Te", 0.1653, 0.0182, 0.1478], ["Mo", 0.6663, 0.6877, 0.0744], ["Te", 0.3302, 0.3479, 0.999], ["Te", 0.3327, 0.3533, 0.1457], ["Mo", 0.8315, 0.0178, 0.0752], ["Te", 0.501, 0.686, 0.9989], ["Te", 0.4962, 0.683, 0.1457], ["Mo", 0.6643, 0.1839, 0.073], ["Te", 0.3329, 0.8529, 0.9997], ["Te", 0.3304, 0.8487, 0.146], ["Mo", 0.8319, 0.5191, 0.0723], ["Te", 0.4966, 0.1827, 0.0005], ["Te", 0.4997, 0.1862, 0.1467], ["Mo", 0.9987, 0.8522, 0.0745], ["Te", 0.6637, 0.5226, 0.0011], ["Te", 0.6668, 0.5192, 0.1465], ["Mo", 1.0, 0.3515, 0.0721], ["Te", 0.6659, 0.0172, 0.0006], ["Te", 0.6633, 0.0175, 0.147], ["N", 0.3745, 0.5985, 0.6637], ["Zr", 0.0763, 0.4322, 0.8541], ["O", 0.3894, 0.0247, 0.5592], ["Zr", 0.613, 0.7193, 0.7464], ["O", 0.4846, 0.1709, 0.3414], ["O", 0.9413, 0.6011, 0.6035], ["O", 0.2831, 0.3376, 0.7392], ["O", 0.682, 0.8051, 0.4736], ["Zr", 0.1445, 0.1727, 0.8598], ["O", 0.9624, 0.9526, 0.5177], ["N", 0.8995, 0.334, 0.6337], ["O", 0.1355, 0.2213, 0.6449], ["Zr", 0.3233, 0.3806, 0.5268], ["O", 0.1911, 0.7807, 0.6015], ["Zr", 0.313, 0.1122, 0.3761], ["O", 0.0549, 0.5678, 0.7509], ["Zr", 0.5464, 0.7316, 0.6074], ["Zr", 0.262, 0.6323, 0.5977], ["N", 0.7203, 0.6706, 0.6914], ["O", 0.2256, 0.5338, 0.8121], ["O", 0.7553, 0.3348, 0.2816], ["O", 0.7819, 0.7301, 0.8788], ["O", 0.7829, 0.369, 0.5025], ["O", 0.8409, 0.0786, 0.4793], ["O", 0.1299, 0.3915, 0.7097], ["Zr", 0.3122, 0.4112, 0.6619], ["Zr", 0.8085, 0.1151, 0.7925], ["Zr", 0.0344, 0.1213, 0.46], ["O", 0.4187, 0.117, 0.4535], ["O", 0.6243, 0.2632, 0.5817], ["O", 0.6816, 0.5045, 0.556], ["O", 0.9072, 0.183, 0.7204], ["O", 0.143, 0.8783, 0.4997], ["Zr", 0.0018, 0.6681, 0.8016], ["O", 0.2107, 0.4282, 0.5855], ["O", 0.0397, 0.0044, 0.8905], ["Zr", 0.6542, 0.3142, 0.3525], ["Zr", 0.9534, 0.3729, 0.7153], ["O", 0.4304, 0.4403, 0.5967], ["O", 0.6171, 0.1041, 0.4948], ["O", 0.4165, 0.6613, 0.5421], ["N", 0.7761, 0.6583, 0.4232], ["O", 0.575, 0.3214, 0.7793], ["O", 0.1127, 0.6582, 0.3199], ["O", 0.3957, 0.1901, 0.6516], ["O", 0.4509, 0.7345, 0.7603], ["O", 0.6217, 0.9363, 0.3822], ["O", 0.7852, 0.7974, 0.3237], ["Zr", 0.099, 0.7139, 0.6764], ["O", 0.2789, 0.4697, 0.469], ["O", 0.9155, 0.0889, 0.5882], ["Zr", 0.786, 0.3675, 0.8222], ["N", 0.7058, 0.7403, 0.573], ["N", 0.658, 0.3786, 0.8858], ["Zr", 0.5036, 0.4637, 0.4015], ["Zr", 0.71, 0.8379, 0.392], ["Zr", 0.0652, 0.71, 0.538], ["N", 0.2392, 0.6372, 0.4196], ["O", 0.1927, 0.0302, 0.5896], ["O", 0.7657, 0.3414, 0.7367], ["O", 0.889, 0.6952, 0.5181], ["Zr", 0.8423, 0.2424, 0.4598], ["Zr", 0.4807, 0.8704, 0.7022], ["Zr", 0.8101, 0.4024, 0.5897], ["O", 0.6215, 0.3832, 0.433], ["Zr", 0.3814, 0.2716, 0.781], ["O", 0.9793, 0.1122, 0.8073], ["N", 0.833, 0.4984, 0.3611], ["N", 0.1882, 0.1218, 0.7823], ["Zr", 0.7741, 0.6252, 0.3326], ["N", 0.9174, 0.9549, 0.4054], ["Zr", 0.2639, 0.0812, 0.5116], ["Zr", 0.5747, 0.2512, 0.498], ["O", 0.1649, 0.0548, 0.4376], ["O", 0.0278, 0.6666, 0.45], ["O", 0.1375, 0.5901, 0.5305], ["Zr", 0.2576, 0.5979, 0.7355], ["Zr", 0.6669, 0.5564, 0.8555], ["N", 0.9247, 0.3165, 0.8072], ["O", 0.9896, 0.8449, 0.7949], ["Zr", 0.0184, 0.2842, 0.5962], ["Zr", 0.1153, 0.475, 0.461], ["O", 0.9726, 0.3284, 0.5255], ["Zr", 0.5134, 0.0039, 0.4149], ["O", 0.6307, 0.0192, 0.7494], ["O", 0.792, 0.5463, 0.8028], ["O", 0.4769, 0.0341, 0.6843], ["O", 0.3425, 0.2819, 0.8569], ["O", 0.8739, 0.6279, 0.268], ["Zr", 0.2045, 0.9609, 0.7749], ["O", 0.111, 0.307, 0.8876], ["Zr", 0.9885, 0.9442, 0.3311], ["O", 0.9533, 0.0386, 0.2734], ["Zr", 0.1737, 0.7514, 0.3875], ["Zr", 0.9025, 0.8321, 0.7187], ["O", 0.9448, 0.4217, 0.4276], ["Zr", 0.4936, 0.9442, 0.5419], ["O", 0.6022, 0.4679, 0.3334], ["Zr", 0.7947, 0.6547, 0.6151], ["O", 0.7163, 0.4555, 0.6502], ["N", 0.1762, 0.2018, 0.5204], ["Zr", 0.5263, 0.3468, 0.6153], ["O", 0.9408, 0.8338, 0.63], ["O", 0.2824, 0.7695, 0.7123], ["O", 0.9388, 0.6778, 0.718], ["Zr", 0.4055, 0.6722, 0.4537], ["Zr", 0.6723, 0.491, 0.7292], ["O", 0.7774, 0.0007, 0.8652], ["N", 0.9625, 0.5244, 0.8654], ["Zr", 0.8423, 0.5208, 0.4418], ["O", 0.1714, 0.8025, 0.8159], ["Zr", 0.9769, 0.8343, 0.4509], ["O", 0.0271, 0.2713, 0.432], ["N", 0.7814, 0.8609, 0.7712], ["O", 0.6759, 0.1755, 0.8227], ["N", 0.0134, 0.4104, 0.2598], ["O", 0.6122, 0.8287, 0.6772], ["O", 0.3952, 0.0932, 0.7786], ["Zr", 0.0856, 0.1899, 0.7319], ["Zr", 0.319, 0.0074, 0.6393], ["Zr", 0.6847, 0.6362, 0.5012], ["O", 0.0311, 0.8165, 0.373], ["O", 0.5187, 0.6477, 0.395], ["O", 0.4985, 0.4117, 0.6923], ["Zr", 0.8801, 0.9018, 0.8447], ["N", 0.1724, 0.9101, 0.6964], ["O", 0.6961, 0.2069, 0.4026], ["O", 0.6356, 0.9199, 0.5721], ["N", 0.4427, 0.8599, 0.4698], ["O", 0.5042, 0.5043, 0.4831], ["Zr", 0.7874, 0.9362, 0.5344], ["Zr", 0.5727, 0.1538, 0.7514], ["O", 0.4285, 0.2687, 0.5334], ["O", 0.3274, 0.9294, 0.3812], ["Zr", 0.9474, 0.5233, 0.294], ["O", 0.1334, 0.5686, 0.6568], ["N", 0.5764, 0.5552, 0.7903], ["O", 0.9971, 0.0173, 0.6945], ["O", 0.4204, 0.8202, 0.6153], ["O", 0.3594, 0.2976, 0.3935], ["Zr", 0.0381, 0.0286, 0.6122], ["O", 0.1762, 0.0566, 0.3235], ["H", 0.0193, 0.1139, 0.257], ["H", 0.9642, 0.316, 0.2547], ["H", 0.1056, 0.4366, 0.2633], ["H", 0.731, 0.2771, 0.2514], ["H", 0.6898, 0.3806, 0.9243], ["H", 0.7054, 0.9742, 0.8885], ["H", 0.9497, 0.5586, 0.9014], ["H", 0.5716, 0.2998, 0.8838]]}, "structure_after_r2scan": {"lattice_angstrom": [[12.271, 0.0, 0.0], [-6.135, 10.627, 0.0], [0.0, 0.0, 24.54]], "sites_fractional": [["Mo", 0.181, 0.7303, 0.0805], ["Te", 0.8486, 0.3971, 0.0102], ["Te", 0.8534, 0.4041, 0.1543], ["Mo", 0.3468, 0.0634, 0.0831], ["Te", 0.0151, 0.733, 0.007], ["Te", 0.0166, 0.7344, 0.1538], ["Mo", 0.1824, 0.2311, 0.0818], ["Te", 0.8468, 0.8992, 0.0084], ["Te", 0.8481, 0.8958, 0.1552], ["Mo", 0.3475, 0.5646, 0.0813], ["Te", 0.0122, 0.2275, 0.0097], ["Te", 0.0157, 0.2313, 0.1553], ["Mo", 0.5143, 0.8989, 0.0827], ["Te", 0.1812, 0.563, 0.0071], ["Te", 0.1819, 0.5654, 0.1551], ["Mo", 0.5146, 0.3985, 0.0823], ["Te", 0.1845, 0.0666, 0.0081], ["Te", 0.1798, 0.0641, 0.1557], ["Mo", 0.681, 0.7312, 0.0816], ["Te", 0.3484, 0.3979, 0.0082], ["Te", 0.3479, 0.3987, 0.1553], ["Mo", 0.846, 0.0631, 0.0832], ["Te", 0.5147, 0.7331, 0.0086], ["Te", 0.5143, 0.7306, 0.1551], ["Mo", 0.6818, 0.2315, 0.0837], ["Te", 0.3489, 0.8991, 0.0087], ["Te", 0.3454, 0.8953, 0.1557], ["Mo", 0.8486, 0.5679, 0.0811], ["Te", 0.5138, 0.2293, 0.0107], ["Te", 0.5139, 0.2317, 0.1564], ["Mo", 0.0157, 0.9, 0.0805], ["Te", 0.6791, 0.565, 0.0084], ["Te", 0.682, 0.5655, 0.1553], ["Mo", 0.0175, 0.3984, 0.0818], ["Te", 0.6812, 0.0657, 0.0097], ["Te", 0.6807, 0.0642, 0.157], ["N", 0.3692, 0.5874, 0.6603], ["Zr", 0.072, 0.4252, 0.8497], ["O", 0.3882, 0.0147, 0.5554], ["Zr", 0.6102, 0.7102, 0.7439], ["O", 0.4847, 0.1362, 0.3444], ["O", 0.9384, 0.5925, 0.6013], ["O", 0.2804, 0.3307, 0.7361], ["O", 0.683, 0.7957, 0.4697], ["Zr", 0.1396, 0.1685, 0.8586], ["O", 0.9604, 0.9433, 0.5132], ["N", 0.8953, 0.3255, 0.632], ["O", 0.1346, 0.2103, 0.6416], ["Zr", 0.3235, 0.3701, 0.523], ["O", 0.1877, 0.7727, 0.5982], ["Zr", 0.306, 0.0924, 0.3727], ["O", 0.053, 0.5586, 0.75], ["Zr", 0.5414, 0.7204, 0.6048], ["Zr", 0.2569, 0.6224, 0.5948], ["N", 0.7175, 0.6611, 0.6892], ["O", 0.223, 0.5184, 0.807], ["O", 0.7447, 0.3067, 0.2796], ["O", 0.7754, 0.7292, 0.8788], ["O", 0.7766, 0.3541, 0.5], ["O", 0.8366, 0.066, 0.4764], ["O", 0.1232, 0.3792, 0.7037], ["Zr", 0.3084, 0.3991, 0.6585], ["Zr", 0.8027, 0.1059, 0.7897], ["Zr", 0.0285, 0.1068, 0.4567], ["O", 0.411, 0.104, 0.4511], ["O", 0.6204, 0.2524, 0.5796], ["O", 0.6805, 0.4949, 0.5527], ["O", 0.9016, 0.174, 0.7179], ["O", 0.1393, 0.867, 0.4957], ["Zr", 0.0016, 0.6615, 0.7995], ["O", 0.2069, 0.4174, 0.5821], ["O", 0.0374, 0.9997, 0.8888], ["Zr", 0.6468, 0.2971, 0.3493], ["Zr", 0.9492, 0.3648, 0.7136], ["O", 0.4295, 0.4335, 0.5939], ["O", 0.6091, 0.0894, 0.4903], ["O", 0.4121, 0.6561, 0.5384], ["N", 0.7699, 0.6414, 0.4203], ["O", 0.5736, 0.3152, 0.7802], ["O", 0.1037, 0.6336, 0.3159], ["O", 0.3882, 0.1793, 0.6462], ["O", 0.447, 0.7248, 0.7567], ["O", 0.6154, 0.9226, 0.3783], ["O", 0.7829, 0.784, 0.3196], ["Zr", 0.0964, 0.7073, 0.6733], ["O", 0.2796, 0.4605, 0.4656], ["O", 0.9143, 0.0778, 0.5856], ["Zr", 0.7792, 0.3606, 0.8207], ["N", 0.7009, 0.73, 0.5704], ["N", 0.6609, 0.383, 0.8874], ["Zr", 0.5052, 0.4525, 0.397], ["Zr", 0.7024, 0.823, 0.3877], ["Zr", 0.0602, 0.7004, 0.5348], ["N", 0.2305, 0.6224, 0.4177], ["O", 0.1869, 0.0156, 0.5857], ["O", 0.7617, 0.3398, 0.7344], ["O", 0.886, 0.6905, 0.5169], ["Zr", 0.8391, 0.2294, 0.457], ["Zr", 0.4776, 0.8629, 0.6995], ["Zr", 0.8065, 0.3924, 0.5868], ["O", 0.6173, 0.3667, 0.4293], ["Zr", 0.3792, 0.2681, 0.7809], ["O", 0.9768, 0.1084, 0.8054], ["N", 0.8302, 0.4784, 0.3585], ["N", 0.1846, 0.1164, 0.7805], ["Zr", 0.7821, 0.6154, 0.3289], ["N", 0.9131, 0.9416, 0.402], ["Zr", 0.2588, 0.0674, 0.5076], ["Zr", 0.5685, 0.2366, 0.4961], ["O", 0.1592, 0.0386, 0.4327], ["O", 0.0184, 0.6567, 0.4469], ["O", 0.1302, 0.5777, 0.5286], ["Zr", 0.2553, 0.5892, 0.7317], ["Zr", 0.6672, 0.5557, 0.8528], ["N", 0.9185, 0.3089, 0.8035], ["O", 0.9854, 0.8377, 0.7931], ["Zr", 0.0143, 0.2741, 0.5955], ["Zr", 0.1119, 0.4586, 0.4603], ["O", 0.967, 0.314, 0.5246], ["Zr", 0.5099, 0.9961, 0.4088], ["O", 0.6249, 0.0106, 0.7473], ["O", 0.7906, 0.5424, 0.8009], ["O", 0.4718, 0.0264, 0.6825], ["O", 0.3362, 0.2761, 0.8561], ["O", 0.8701, 0.6015, 0.2647], ["Zr", 0.2015, 0.9558, 0.7726], ["O", 0.1047, 0.3027, 0.8864], ["Zr", 0.9822, 0.9346, 0.3272], ["O", 0.9527, 0.0502, 0.2802], ["Zr", 0.1621, 0.7317, 0.3827], ["Zr", 0.8998, 0.8233, 0.7165], ["O", 0.9435, 0.4121, 0.4279], ["Zr", 0.4877, 0.9286, 0.537], ["O", 0.6067, 0.4574, 0.3297], ["Zr", 0.7915, 0.6454, 0.6122], ["O", 0.7141, 0.4474, 0.6471], ["N", 0.1773, 0.1915, 0.5142], ["Zr", 0.5233, 0.3373, 0.6125], ["O", 0.9371, 0.8244, 0.6284], ["O", 0.2791, 0.7615, 0.7099], ["O", 0.938, 0.67, 0.7164], ["Zr", 0.4014, 0.6633, 0.4495], ["Zr", 0.6698, 0.4802, 0.7265], ["O", 0.7735, 0.9938, 0.8626], ["N", 0.9606, 0.5175, 0.8634], ["Zr", 0.8352, 0.5031, 0.4388], ["O", 0.1694, 0.7988, 0.814], ["Zr", 0.9724, 0.8214, 0.4469], ["O", 0.0233, 0.2598, 0.4303], ["N", 0.7776, 0.8532, 0.7684], ["O", 0.6727, 0.1689, 0.8199], ["N", 0.0032, 0.3611, 0.2801], ["O", 0.6072, 0.8187, 0.6739], ["O", 0.3919, 0.0893, 0.7769], ["Zr", 0.082, 0.1818, 0.7295], ["Zr", 0.3164, 0.9972, 0.6351], ["Zr", 0.6822, 0.6261, 0.498], ["O", 0.0151, 0.7948, 0.3666], ["O", 0.5176, 0.6378, 0.3913], ["O", 0.4963, 0.3982, 0.69], ["Zr", 0.8786, 0.8963, 0.8431], ["N", 0.1693, 0.9027, 0.694], ["O", 0.6973, 0.1962, 0.3995], ["O", 0.6314, 0.9083, 0.5678], ["N", 0.4369, 0.8484, 0.4642], ["O", 0.5031, 0.4917, 0.4789], ["Zr", 0.7849, 0.9247, 0.5325], ["Zr", 0.5675, 0.1469, 0.7495], ["O", 0.4259, 0.2592, 0.5309], ["O", 0.3135, 0.9098, 0.3786], ["Zr", 0.9404, 0.4915, 0.2923], ["O", 0.1311, 0.5618, 0.6548], ["N", 0.5705, 0.5449, 0.7878], ["O", 0.9932, 0.0088, 0.693], ["O", 0.4165, 0.811, 0.613], ["O", 0.3663, 0.2841, 0.3854], ["Zr", 0.0366, 0.0189, 0.611], ["O", 0.1723, 0.0369, 0.3192], ["H", 0.0069, 0.1212, 0.2578], ["H", 0.9532, 0.2657, 0.28], ["H", 0.0951, 0.3863, 0.285], ["H", 0.7334, 0.2371, 0.2573], ["H", 0.6949, 0.3901, 0.9258], ["H", 0.6937, 0.9566, 0.8811], ["H", 0.9477, 0.5481, 0.9003], ["H", 0.5735, 0.3049, 0.8874]]}, "definitions": "The barrier for holes is the channel's valence edge less the insulator's, and that for electrons is the insulator's conduction edge less the channel's. By our own rule, the glass's valence edge passes over one filled level for every 20 anions, which in oxides usually puts it 0.2 to 0.7 eV under the highest, and with nitrogen can put it further. Its conduction edge passes over up to as many empty levels that are spread over fewer than ten atoms.", "run_times": ["r²SCAN and HSE06 on the channel in our DFT code, 2 runs (3 to 12 atoms): 17 to 235 s each on 16 vCPUs (AMD EPYC, Intel Xeon).", "melt, quench and vibrations of the glass with PET-MAD, 6 runs (101 atoms): 2,112 to 2,162 s each on 4 vCPUs (AMD EPYC).", "r²SCAN relaxation of the glass in our DFT code, 6 runs (101 atoms): 88 to 740 s each on 16 vCPUs (AMD EPYC).", "levels of the glass in our DFT code, once with HSE06 and twice with dielectric-dependent PBE0, 6 runs (101 atoms): 194 to 850 s each on 16 vCPUs (AMD EPYC, Intel Xeon).", "melt and quench of the film with PET-MAD, 16 runs (150 atoms): 984 to 2,582 s each on 4 vCPUs (AMD EPYC, Intel Xeon).", "relaxation of the sheet on the film with PET-MAD and D3, 16 runs (186 atoms): 273 to 672 s each on 4 vCPUs (AMD EPYC, Intel Xeon).", "r²SCAN+rVV10 relaxation of the stack in our DFT code, 16 runs (186 atoms): 106 to 257 s each on 16 vCPUs (AMD EPYC, Intel Xeon)."]}